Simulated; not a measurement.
{"fragment": "Al(CH3CH(CH2)CH3)3Cl", "formula": "AlC12H27Cl", "abbreviations": {"CH3CH(CH2)CH3": "isobutyl, C4H9"}, "face": "θ-CuAl₂(101)", "about": "Part of a network of reactions for the thermal atomic layer deposition of CuAl2 on itself. The slab was cut from the crystal at rev-vdW-DF2's lattice (a = 6.044, c = 4.870 Å), and is 6.3 Å thick, with its lowest 42% of atoms held and Al and Cu outermost. In rev-vdW-DF2 its surface energy is 20% above that of the lowest face that was tried, (001), at chemical potentials midway between those of the film's equilibria with its two neighbouring solids. In rev-vdW-DF2's tests of this slab with Cl, CO and an adatom, a finer k-mesh than the energies' moved an energy of adsorption by up to 0.03 eV (2.5%), a wider cell (where the site was the same) by 0.01 eV (1.1%), and more held layers by 0.11 eV (10.4%), where the percentages are of those energies' mean size. By rev-vdW-DF2's static energies this ending would take up more Al even at the film's Al-poor limit, so a lone fragment here binds to a face that would probably be partly covered. The film is taken to be this form of the crystal, though it may grow in another, or be amorphous.", "method": "Plane-wave PAW DFT. rev-vdW-DF2 made the structures and vibrations, from starts that learned potentials proposed, and r²SCAN+rVV10, optB88-vdW and RPBE are single points on those structures. optB88-vdW is close kin to rev-vdW-DF2, so their agreement shows little, and RPBE has no dispersion, so it binds large fragments too weakly. A star marks what is adsorbed. Each fragment is alone in its cell on a clean face, where a film that grows is crowded and rough. Energies are electronic, with no zero-point energy unless they say so. The slab is Al64Cu32, with its lowest 40 atoms held, in a cell of 1.88 nm² by 27.5 Å, with a dipole correction. Its k-mesh is 2×2 shifted for structures and 2×2 shifted for energies, which are extrapolated from a Gaussian smearing of 0.2 eV. Each energy had a search for lower electronic states. rev-vdW-DF2's also tested for a magnet, and the other methods have spin only where it found one. Free molecules and solids were relaxed in rev-vdW-DF2 too, in cells and meshes of their own, and each method has one cutoff for them and the slab. Atoms count as bonded within 1.22 times the sum of their covalent radii plus 0.1 Å, and hollows of different stacking aren't told apart. Wavenumbers are with the slab held still, so by the reduced mass the stretch of a bond to one of its atoms is too low, by up to about half where that atom is much the lighter.", "search": "The learned potential PET-MAD relaxed 112 starts, which were made by docking it at random sites. It then tried 96 changes to the lowest. Another learned potential relaxed 144 more starts. DFT relaxed 4 of the proposed structures.", "known_errors": ["Against 9 binding energies of H, O and small molecules on Ru, Rh and Ir, derived from measurements, the mean absolute error was 0.33 eV (29% of the mean size) in rev-vdW-DF2, 0.49 (43%) in r²SCAN+rVV10, 0.33 (29%) in optB88-vdW and 0.29 (25%) in RPBE. In rev-vdW-DF2, all of them were too strong. RPBE's error is mostly that of NH₃ and two alkanes, which it binds too weakly or not at all. In rev-vdW-DF2, 7 differences between them of over 0.2 eV (0.61 on average) were 25% off, and 100% had the right sign. So rev-vdW-DF2 missed our pass mark (0.2 eV and 25%, with differences under 50% off and 85% right in sign). Trends between faces are barely tested. No measured case had a halogen, a precursor or a large ligand, or was on Mo or a compound.", "In all 26 whole reactions that were checked against tabulated enthalpies (of metal halides, carbonyls and RuO₄), all four methods put the way from the gaseous precursor to the film too far uphill, by a mean 1.6 to 1.9 eV a molecule (47% to 57% of the mean size). Their spread doesn't show this error, and how it's shared among the steps is unknown.", "A random 75 early fragments were searched again, about three times as hard and from another seed. In rev-vdW-DF2 that found a state over 0.1 eV lower (3% of a mean formation energy) in 6 of them, by at most 0.8 eV. The larger ones among them had had about 50 to 65 starts on PET-MAD, where later ones have 112."], "first_starts_that_became_something_else_on_PET-MAD": {"Al(CH3CH(CH2)CH3)2Cl* + CH3CH(CH2)CH3*": 29, "Al(CH3CH(CH2)CH3)3* + Cl*": 7, "Al(CH3CH(CH2)CH3)2* + CH3CH(CH2)CH3* + Cl*": 4}, "formation_energy_eV": {"reaction": "Al(solid) + 12 CH4(g) + HCl(g) → Al(CH3CH(CH2)CH3)3Cl* + 11 H2(g)", "rev-vdW-DF2": 5.34, "r²SCAN+rVV10": 6.13, "optB88-vdW": 4.81, "RPBE": 8.89, "range": "4.08 eV, 65% of their mean size (1.32 eV without RPBE)", "signs": "agree"}, "in_rev-vdW-DF2": {"bonded": "Cl to 1 Al", "bonds_to_the_slab_Å": {"Cl41–Al(s)": [2.26]}, "own_bonds_Å": {"Al1–C2": 2.01, "C2–C5": 1.53, "C5–C7": 1.53, "C5–C11": 1.53, "Al1–C15": 1.99, "C15–C18": 1.54, "C18–C20": 1.53, "C18–C24": 1.53, "Al1–C28": 1.99, "C28–C31": 1.54, "C31–C33": 1.53, "C31–C37": 1.53, "Al1–Cl41": 2.58}, "bader_charge_e": -0.91, "bader_charges_e": {"Al1": 2.25, "C2": -0.63, "C5": 0.08, "C7": 0.03, "C11": 0.02, "C15": -0.67, "C18": 0.09, "C20": 0.03, "C24": 0.02, "C28": -0.66, "C31": 0.09, "C33": 0.01, "C37": 0.02, "Cl41": -0.83}, "work_function_eV": {"clean": 4.58, "with_it": 4.74}, "largest_move_of_a_slab_atom_Å": 0.19, "poses_and_their_eV_above_it_on_the_structures_mesh": [["Cl to 1 Al", 0.0], ["Cl to 1 Al", 0.03], ["Cl to 1 Al and 1 Cu", 0.04], ["C to 1 Al; Cl to 1 Al", 0.1]], "structure_Å": "Al1 0.00 0.00 3.56; C2 -1.02 -1.38 2.52; H3 -0.31 -2.12 2.08; H4 -1.38 -0.76 1.66; C5 -2.21 -2.12 3.15; H6 -2.77 -2.65 2.35; C7 -1.74 -3.20 4.13; H8 -1.19 -2.75 4.98; H9 -2.59 -3.76 4.54; H10 -1.06 -3.91 3.64; C11 -3.19 -1.15 3.81; H12 -3.53 -0.38 3.11; H13 -2.71 -0.64 4.67; H14 -4.07 -1.68 4.20; C15 1.02 -0.43 5.21; H16 1.23 0.53 5.73; H17 0.33 -0.97 5.88; C18 2.33 -1.23 5.11; H19 3.04 -0.67 4.46; C20 3.00 -1.39 6.48; H21 3.96 -1.94 6.40; H22 3.20 -0.42 6.94; H23 2.35 -1.96 7.16; C24 2.12 -2.61 4.47; H25 1.69 -2.53 3.46; H26 3.06 -3.17 4.39; H27 1.42 -3.21 5.08; C28 -0.76 1.81 3.24; H29 -1.85 1.74 3.44; H30 -0.69 2.00 2.15; C31 -0.19 3.05 3.97; H32 -0.32 2.89 5.06; C33 1.30 3.23 3.69; H34 1.70 4.12 4.20; H35 1.89 2.36 4.03; H36 1.48 3.35 2.61; C37 -0.96 4.32 3.59; H38 -2.04 4.22 3.80; H39 -0.59 5.21 4.12; H40 -0.85 4.51 2.50; Cl41 1.99 0.01 1.91; Al(s) 1.63 1.00 -0.09"}, "run_times": ["a search for a fragment's poses with the learned potential PET-MAD (137 atoms): 1,355 s on 16 vCPUs (Intel Xeon).", "relaxations with a learned potential, and not DFT (137 atoms): 34 s on one shared H100.", "rev-vdW-DF2 relaxation of a slab, 5 runs (96 to 137 atoms): 142 to 1,099 s each on 16 vCPUs (Intel Xeon).", "rev-vdW-DF2 single point on a slab, with a search for lower electronic states, 4 runs (96 to 137 atoms): 43 to 592 s each on 16 vCPUs (AMD EPYC, Intel Xeon).", "r²SCAN+rVV10 single point on a slab, with a search for lower electronic states, 2 runs (96 to 137 atoms): 154 to 400 s each on 16 vCPUs (AMD EPYC, Intel Xeon).", "optB88-vdW single point on a slab, with a search for lower electronic states, 2 runs (96 to 137 atoms): 44 to 51 s each on 16 vCPUs (AMD EPYC, Intel Xeon).", "RPBE single point on a slab, with a search for lower electronic states, 2 runs (96 to 137 atoms): 25 to 51 s each on 16 vCPUs (AMD EPYC).", "rev-vdW-DF2 force constants of an adsorbate by finite differences in the DFT code, 7 runs (137 atoms): 877 to 3,217 s each on 16 vCPUs (AMD EPYC, Intel Xeon)."]}